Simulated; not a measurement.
{"material": "amorphous SiO₂/largely crystalline HfO₂ with an oxide layer of La, at 3.6×10¹⁴ cations/cm²", "family": "thinner and thicker dipole layers between amorphous silica and largely crystalline hafnia", "design": {"dopant": "La", "codopant": null, "share": 50, "cations": 4}, "added_cations_1e14_per_cm2": {"La": 3.63}, "method": "Learned potentials made this structure. NEP89 quenched the two films, and PET-MAD relaxed them, and then, with every mass set to 25 u, melted the middle of the stack at 5000 K, held it at 3200 K for 4.5 ps, cooled it to 1400 K in 9 ps and then to 100 K, and relaxed it. r²SCAN at 500 eV (PAW, Γ point, dipole correction) then relaxed it for up to 12 steps, towards 0.12 eV/Å. Atoms tagged 0 stayed where the potentials put them, and those tagged 2 moved as one body. The undoped stacks' and crystalline oxides' values were calculated beforehand in the DFT code, with the same PAW files. A threshold shift is the vacuum step of a blank, which is the same stack with a layer of HfO₂, less this stack's. The blank's layer has as many cations as this one. What HSE06 adds to the blank is taken from a blank with eight. No cell was tested for whether bonds still join the silica to the hafnia.", "check_against_measurements": "At this dose the method failed its check. With La, Al and Y, mean shifts from the blank were 0.165 V off, where predicting no shift gives 0.166, though the three came out in the measured order. From the stack with no layer, which wasn't the check's zero, they were 0.05 V off. The measured values were interpolated or scaled from other doses, and the other elements and quantities are unchecked at this one. Measured with La alone, in other stacks: −55 mV for each 10¹⁴/cm² (Suarez-Segovia et al., IEEE Electron Device Letters), and −0.35 V from a cap of unknown dose (Sato et al., VLSI Symposium 2008).", "limits": "There is no silicon channel, gate metal or fixed charge, and the layer was put at the interface by hand. The potentials have no explicit long-range electrostatics. PET-MAD's energies favour large dipoles more than r²SCAN's do, so it probably exaggerates differences between layers. The slab's free faces can set its gap. The melt's height is fixed by an assumed volume for each oxide, which the added thickness mostly repeats.", "note": "This is one small glass. Its step scatters from glass to glass by 0.6 to 1.2 V, depending on the layer, so only the mean of many is a prediction. A state's shares are as the DFT code divides it among the atoms, and another division would give other shares.", "zero_of_the_shifts": "The blank only adds HfO₂ to HfO₂, which should shift nothing, yet its vacuum step lies 0.21 ± 0.05 V from that of the stack with no layer, for an unknown cause. So the zero of these shifts is unsure by about that much, and those from the blank were mostly more negative than the measured ones.", "threshold_shift_of_all_cells_V": {"mean": -0.358, "standard_error": 0.069, "cells": 128, "mean_from_the_stack_with_no_layer": -0.145}, "r2SCAN": {"vacuum_step_hafnia_less_silica_eV": -0.763, "slab_gap_eV": 4.204, "highest_filled_state_shares": {"O": 0.94, "Si": 0.0, "Hf": 0.05, "La": 0.02}, "lowest_empty_state_shares": {"O": 0.43, "Si": 0.0, "Hf": 0.57, "La": 0.0}, "threshold_shift_V": -0.613, "largest_force_left_eV_per_angstrom": 0.099, "dopants": {"La": {"effective_coordination_number": 5.13, "oxygen_bond_angstrom": 2.418, "share_of_its_oxygens_on_Si": 0.42, "share_of_its_oxygens_on_Hf": 0.68}}, "Si_O_Si_bridges": 42, "oxygens_on_one_Si": 12, "O_O_bonds": 0}, "structure_from_the_learned_potentials": {"cell_angstrom": [10.5, 10.5, 28.0], "elements": "O O O O Si O O Si O O O Si O O Si O O Si O O O O O O O O O O Si O Si O Si O O Si O Si O O O O Si O Si O O Si O O Si Si Si O O Si O O O O O Si Si O Si Si O Si Si Si O O O O O O O O O O Hf Hf Hf Hf Hf O Hf O O Hf Hf O O O O O O O O Hf O O O Hf Hf O Hf O O Hf Hf O Hf O O Hf O O O O O O Hf O O Hf Hf Hf O O Hf Hf Hf O Hf O O O O O O O O O La O O La O La O O O La", "tags": "0100001010110000100011001011011001110111011010101010100011111110001101102121212122212111221212222211221212211112222121111221121121112222111112211111111111", "positions_angstrom": [[1.927, 1.31, 7.601], [7.801, 9.379, 9.888], [3.949, 4.829, 5.83], [0.362, 1.265, 5.48], [1.901, 1.433, 5.968], [4.692, 8.739, 5.346], [8.405, 4.049, 10.71], [2.369, 4.428, 5.96], [2.163, 1.54, 11.633], [0.579, 6.617, 7.404], [7.326, 5.413, 17.66], [6.554, 3.952, 17.738], [9.398, 4.539, 7.181], [5.057, 4.369, 8.031], [8.849, 8.543, 6.026], [2.846, 0.21, 5.454], [1.137, 8.884, 11.861], [0.757, 1.27, 8.718], [10.086, 7.746, 5.304], [2.122, 8.178, 5.825], [0.004, 9.312, 14.143], [9.792, 5.81, 11.897], [7.41, 8.107, 5.393], [7.438, 3.297, 8.406], [5.579, 10.286, 14.437], [5.612, 6.641, 6.64], [4.928, 7.945, 9.497], [2.336, 7.881, 9.892], [5.364, 5.053, 6.6], [1.683, 4.071, 11.639], [4.52, 4.249, 9.547], [6.166, 9.104, 7.464], [8.04, 3.655, 6.929], [5.815, 3.759, 10.413], [10.471, 5.188, 9.487], [8.723, 8.171, 9.229], [9.86, 1.13, 7.913], [1.422, 9.13, 13.483], [3.389, 3.111, 9.769], [0.794, 2.515, 9.719], [2.357, 2.89, 5.406], [7.442, 1.566, 10.321], [9.184, 5.504, 10.47], [6.804, 4.389, 6.119], [2.084, 2.859, 10.691], [1.598, 4.3, 7.416], [6.72, 2.028, 13.733], [5.981, 8.136, 6.156], [6.306, 10.462, 11.949], [1.528, 5.65, 5.205], [5.753, 0.847, 13.219], [9.491, 1.085, 6.326], [7.256, 3.145, 9.978], [8.904, 10.156, 5.874], [3.611, 9.394, 7.652], [0.962, 7.053, 5.886], [3.893, 7.327, 11.978], [10.222, 8.275, 9.814], [8.261, 6.669, 9.749], [1.124, 10.403, 9.567], [8.491, 4.446, 14.775], [6.776, 0.074, 10.395], [3.799, 7.236, 10.396], [8.875, 8.168, 7.6], [4.966, 9.235, 8.543], [0.256, 5.11, 7.919], [7.488, 2.814, 18.38], [2.736, 1.358, 13.164], [3.306, 9.262, 6.052], [1.118, 8.941, 10.241], [5.424, 10.495, 9.472], [8.444, 2.309, 6.106], [2.567, 6.57, 22.733], [2.653, 4.862, 19.184], [2.562, 1.321, 22.736], [6.007, 10.304, 19.206], [6.064, 9.01, 22.791], [9.671, 6.144, 18.964], [4.312, 1.36, 20.781], [4.33, 1.584, 12.952], [9.565, 5.199, 21.261], [4.315, 2.613, 22.366], [0.816, 7.862, 22.363], [3.536, 5.583, 17.379], [7.813, 7.863, 22.363], [1.404, 6.02, 16.915], [0.992, 6.988, 18.648], [1.98, 1.949, 18.299], [7.814, 1.363, 20.781], [0.815, 2.612, 22.364], [0.935, 0.182, 18.52], [2.565, 9.011, 22.795], [8.057, 9.034, 17.911], [0.816, 4.084, 20.975], [0.811, 1.362, 20.779], [2.565, 3.762, 22.793], [9.563, 6.567, 22.733], [7.812, 6.612, 20.778], [0.675, 5.206, 14.168], [4.477, 8.736, 18.795], [6.063, 6.569, 22.733], [9.565, 3.758, 22.786], [5.96, 7.45, 18.898], [2.567, 10.449, 21.266], [10.291, 5.322, 15.874], [6.064, 1.32, 22.736], [6.064, 5.199, 21.262], [7.41, 0.858, 16.487], [4.977, 1.819, 17.906], [7.888, 7.192, 18.574], [5.047, 0.574, 16.339], [7.814, 9.336, 20.975], [6.065, 10.449, 21.266], [9.565, 9.007, 22.787], [6.065, 3.761, 22.79], [7.622, 0.775, 18.57], [4.312, 6.61, 20.776], [4.921, 6.199, 16.053], [2.719, 10.023, 19.207], [3.094, 3.695, 16.862], [0.536, 0.595, 16.625], [4.314, 4.084, 20.976], [4.314, 7.861, 22.363], [6.39, 3.718, 16.12], [6.616, 7.062, 14.166], [7.815, 2.613, 22.364], [7.057, 5.787, 15.526], [7.915, 2.446, 15.225], [4.315, 9.334, 20.977], [0.026, 3.445, 16.317], [1.708, 2.266, 16.194], [3.644, 2.906, 18.838], [9.566, 10.449, 21.264], [0.818, 9.335, 20.977], [2.565, 5.198, 21.263], [7.814, 4.085, 20.974], [5.156, 4.413, 18.472], [9.399, 1.736, 14.244], [3.337, 1.112, 15.754], [9.513, 0.349, 19.152], [1.82, 2.358, 14.062], [9.565, 1.317, 22.736], [0.814, 6.61, 20.779], [3.063, 7.354, 18.372], [9.333, 9.439, 15.991], [2.167, 7.804, 14.049], [4.657, 9.246, 16.87], [4.627, 8.01, 14.346], [0.439, 8.714, 17.961], [10.225, 3.385, 13.014], [8.788, 6.826, 16.167], [3.826, 5.646, 10.001], [2.544, 10.291, 13.533], [1.558, 6.287, 12.345]]}, "structure_after_r2SCAN": {"cell_angstrom": [10.5, 10.5, 28.0], "elements": "O O O O Si O O Si O O O Si O O Si O O Si O O O O O O O O O O Si O Si O Si O O Si O Si O O O O Si O Si O O Si O O Si Si Si O O Si O O O O O Si Si O Si Si O Si Si Si O O O O O O O O O O Hf Hf Hf Hf Hf O Hf O O Hf Hf O O O O O O O O Hf O O O Hf Hf O Hf O O Hf Hf O Hf O O Hf O O O O O O Hf O O Hf Hf Hf O O Hf Hf Hf O Hf O O O O O O O O O La O O La O La O O O La", "tags": "0100001010110000100011001011011001110111011010101010100011111110001101102121212122212111221212222211221212211112222121111221121121112222111112211111111111", "positions_angstrom": [[1.927, 1.31, 7.601], [7.785, 9.404, 9.884], [3.949, 4.829, 5.83], [0.362, 1.265, 5.48], [1.901, 1.433, 5.968], [4.692, 8.739, 5.346], [8.389, 4.075, 10.712], [2.369, 4.428, 5.96], [2.128, 1.623, 11.661], [0.579, 6.617, 7.404], [7.322, 5.372, 17.698], [6.532, 3.928, 17.764], [9.398, 4.539, 7.181], [5.057, 4.369, 8.031], [8.849, 8.543, 6.026], [2.846, 0.21, 5.454], [1.121, 8.932, 11.877], [0.757, 1.27, 8.718], [10.086, 7.746, 5.304], [2.122, 8.178, 5.825], [-0.046, 9.355, 14.139], [9.768, 5.865, 11.894], [7.41, 8.107, 5.393], [7.438, 3.297, 8.406], [5.528, 10.303, 14.435], [5.612, 6.641, 6.64], [4.912, 7.969, 9.52], [2.315, 7.888, 9.924], [5.364, 5.053, 6.6], [1.64, 4.146, 11.619], [4.509, 4.264, 9.547], [6.166, 9.104, 7.464], [8.04, 3.655, 6.929], [5.805, 3.775, 10.409], [10.449, 5.198, 9.481], [8.711, 8.19, 9.235], [9.86, 1.13, 7.913], [1.383, 9.203, 13.501], [3.361, 3.148, 9.775], [0.784, 2.534, 9.698], [2.357, 2.89, 5.406], [7.43, 1.586, 10.324], [9.169, 5.528, 10.468], [6.804, 4.389, 6.119], [2.046, 2.918, 10.691], [1.598, 4.3, 7.416], [6.72, 2.027, 13.743], [5.981, 8.136, 6.156], [6.26, 10.498, 11.942], [1.528, 5.65, 5.205], [5.72, 0.874, 13.226], [9.491, 1.085, 6.326], [7.247, 3.163, 9.979], [8.904, 10.156, 5.874], [3.611, 9.394, 7.652], [0.962, 7.053, 5.886], [3.878, 7.319, 11.992], [10.208, 8.306, 9.821], [8.247, 6.688, 9.741], [1.129, 10.421, 9.578], [8.469, 4.454, 14.829], [6.755, 0.098, 10.393], [3.782, 7.242, 10.407], [8.875, 8.168, 7.6], [4.966, 9.235, 8.543], [0.256, 5.11, 7.919], [7.468, 2.778, 18.381], [2.711, 1.446, 13.186], [3.306, 9.262, 6.052], [1.105, 8.963, 10.26], [5.417, 10.512, 9.451], [8.444, 2.309, 6.106], [2.565, 6.544, 22.766], [2.65, 4.846, 19.228], [2.561, 1.295, 22.769], [5.993, 10.298, 19.239], [6.063, 8.984, 22.824], [9.67, 6.142, 18.982], [4.31, 1.334, 20.814], [4.31, 1.637, 12.965], [9.563, 5.173, 21.294], [4.313, 2.588, 22.398], [0.814, 7.836, 22.396], [3.536, 5.583, 17.437], [7.812, 7.837, 22.396], [1.378, 6.023, 16.964], [0.99, 6.999, 18.689], [1.97, 1.96, 18.345], [7.812, 1.337, 20.814], [0.813, 2.586, 22.397], [0.939, 0.197, 18.563], [2.564, 8.985, 22.828], [8.026, 9.051, 17.952], [0.814, 4.058, 21.008], [0.809, 1.336, 20.812], [2.563, 3.736, 22.826], [9.562, 6.541, 22.766], [7.81, 6.587, 20.811], [0.622, 5.28, 14.24], [4.473, 8.736, 18.826], [6.061, 6.544, 22.766], [9.563, 3.732, 22.819], [5.96, 7.442, 18.908], [2.565, 10.423, 21.299], [10.245, 5.336, 15.955], [6.063, 1.295, 22.769], [6.063, 5.173, 21.295], [7.392, 0.846, 16.502], [4.959, 1.818, 17.93], [7.889, 7.176, 18.568], [5.03, 0.582, 16.361], [7.812, 9.31, 21.008], [6.063, 10.424, 21.298], [9.564, 8.981, 22.82], [6.064, 3.735, 22.823], [7.62, 0.731, 18.6], [4.311, 6.585, 20.809], [4.896, 6.218, 16.085], [2.723, 10.012, 19.232], [3.082, 3.708, 16.91], [0.555, 0.602, 16.667], [4.313, 4.058, 21.009], [4.312, 7.835, 22.396], [6.34, 3.711, 16.143], [6.588, 7.026, 14.167], [7.813, 2.588, 22.397], [7.015, 5.784, 15.555], [7.882, 2.45, 15.261], [4.313, 9.308, 21.01], [0.018, 3.466, 16.356], [1.706, 2.291, 16.236], [3.644, 2.895, 18.885], [9.564, 10.423, 21.296], [0.817, 9.309, 21.01], [2.563, 5.173, 21.296], [7.812, 4.06, 21.007], [5.147, 4.408, 18.509], [9.392, 1.78, 14.304], [3.336, 1.159, 15.766], [9.517, 0.343, 19.182], [1.82, 2.457, 14.097], [9.563, 1.291, 22.769], [0.812, 6.584, 20.812], [3.055, 7.348, 18.428], [9.353, 9.454, 16.047], [2.155, 7.894, 14.075], [4.632, 9.265, 16.902], [4.61, 8.008, 14.361], [0.434, 8.717, 17.993], [10.2, 3.443, 13.074], [8.717, 6.854, 16.252], [3.829, 5.669, 9.981], [2.468, 10.391, 13.559], [1.516, 6.351, 12.393]]}, "run_times": ["melt and quench of 2 cells with the learned potential PET-MAD, 64 runs (154 atoms): 1,943 to 4,357 s each on 4 vCPUs (AMD EPYC, Intel Xeon).", "r²SCAN relaxation, 128 runs (154 atoms): 103 to 865 s each on 16 vCPUs (AMD EPYC, Intel Xeon).", "HSE06 single point, 4 runs (154 atoms): 361 to 417 s each on 16 vCPUs (AMD EPYC)."]}